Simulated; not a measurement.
{"formula": "SrTiNbIr2", "space_group": "I-4m2", "property": "relaxed structure and formation energy", "method": {"name": "r²SCAN", "program": "dft", "known_error": "On alloys and other crystals with few anions or none in our tests, it missed measured formation enthalpies by 0.05 eV per atom and volumes by 1.5% on average. Its competing phases and elements may have used any of our builds. Put on one zero, their energies agreed within 0.13 meV per atom in nine of ten, but about one magnetic run in fifty ended in another state."}, "notes": ["A learned potential took the relaxation's first steps, and DFT finished it. No distortion of lower symmetry was looked for, except any that an order of spins or orbitals brings, so the crystal may be unstable against one.", "The values with spin–orbit coupling rest on a further run, with no atom moved. All the others leave it out.", "The hull is built from a list of measured and predicted phases of these elements, in the same method. Most of those were relaxed by a learned potential and then loosely by DFT, which in a few left the potential's cell as it was.", "In our tests the cohesive energies of 22 transition metals missed by 0.4 eV per atom on average, and a compound carries its elements' errors in proportion.", "The states at the Fermi level are averaged over about 0.1 eV.", "Our list of phases has no other structure of this formula, so none was compared."], "values": {"formation_energy_eV_per_atom": -0.617, "energy_above_hull_meV_per_atom": 26, "cohesive_energy_eV_per_atom": 6.05, "band_gap_eV": 0.0, "states_at_fermi_level_per_eV_per_atom": 0.63, "unenhanced_sommerfeld_coefficient_mJ_per_K2_per_mol_of_atoms": 1.48, "density_g_per_cm3": 9.81, "volume_Å3_per_atom": 20.74, "magnetic_order": "none", "formation_energy_with_spin_orbit_eV_per_atom": -0.618, "band_gap_with_spin_orbit_eV": 0.0, "states_at_fermi_level_with_spin_orbit_per_eV_per_atom": 0.62, "dimensions_of_bonding": 3, "is_polar": false, "nearest_neighbours_Å": {"Nb–Ir": 2.58, "Ti–Ir": 2.58, "Sr–Ir": 3.39}, "neighbours": {"Sr": "8 Ir at 3.39 Å, 4 Ti at 3.45 Å and 4 Nb at 3.45 Å", "Ti": "4 Ir at 2.58 Å, 4 Nb at 3.12 Å and 4 Sr at 3.45 Å [distorted cuboctahedron]", "Nb": "4 Ir at 2.58 Å, 4 Ti at 3.12 Å and 4 Sr at 3.45 Å [distorted cuboctahedron]", "Ir": "2 Ti at 2.58 Å, 2 Nb at 2.58 Å, 1 Ir at 2.65 Å and 4 Sr at 3.39 Å"}, "lowest_mixture_of_other_formulas": [{"formula": "Ti5NbIr6", "space_group": "Immm", "share_of_atoms": 0.48, "formation_energy_eV_per_atom": -0.925, "structure_is_from": "Alexandria"}, {"formula": "Sr6Ir", "space_group": "Pnma", "share_of_atoms": 0.233, "formation_energy_eV_per_atom": -0.158, "structure_is_from": "Alexandria"}, {"formula": "NbIr", "space_group": "Cmcm", "share_of_atoms": 0.22, "formation_energy_eV_per_atom": -0.59}, {"formula": "Nb3Ir", "space_group": "Pm-3n", "share_of_atoms": 0.067, "formation_energy_eV_per_atom": -0.487, "structure_is_from": "the Materials Project"}], "energy_above_that_mixture_meV_per_atom": 26}, "structure": {"cell": {"a": 4.419, "c": 10.622}, "sites": [["Sr", "2a", 0, 0, 0], ["Ti", "2c", 0, 0.5, 0.25], ["Nb", "2d", 0, 0.5, 0.75], ["Ir", "4e", 0, 0, 0.3754]], "relaxed_in": "r²SCAN", "before_relaxation": {"source": "a calculated one from the Alexandria database", "space_group": "I-4m2", "cell": {"a": 4.436, "c": 10.706}, "sites": [["Sr", "2a", 0, 0, 0], ["Ti", "2c", 0, 0.5, 0.25], ["Nb", "2d", 0, 0.5, 0.75], ["Ir", "4e", 0, 0, 0.3752]]}}, "notes_on_the_results": {"notes": ["The formation energy is relative to fcc Sr (ferromagnetic in r²SCAN, unlike the real metal; the moments lower that metal by about 8 meV per Sr atom), ω-Ti (lower in r²SCAN than its usual form), bcc Nb and fcc Ir.", "No lower state came from starting with parallel or opposed spins."]}, "run_times": {"relaxation_and_ground_state": ["The learned potential PET-MAD, first guess at the structure, which DFT may not use (5 atoms): 12 s on 4 vCPUs (AMD EPYC).", "r²SCAN single point, 11 runs: from 7 s (5 atoms, 432 k-points, light settings) to 29 s (10 atoms, 216 k-points, spin-polarised, light settings) on 4 vCPUs (AMD EPYC), summing to 2.4 min.", "r²SCAN single point (10 atoms, 256 k-points, spin-polarised, light settings): 17 s on 16 vCPUs (AMD EPYC).", "r²SCAN relaxation (5 atoms, 400 k-points, 5 steps): 16 s on 4 vCPUs (AMD EPYC).", "r²SCAN single point with band energies (5 atoms, 512 k-points, bands at 199 k-points): 20 s on 4 vCPUs (AMD EPYC).", "r²SCAN single point with density of states (5 atoms, 243 k-points, 1,944-point k-mesh for the density of states): 22 s on 4 vCPUs (AMD EPYC).", "r²SCAN+SOC single point with density of states (5 atoms, 243 k-points, 1,944-point k-mesh for the density of states): 16 s on 16 vCPUs (AMD EPYC).", "Together these used 23 vCPU-minutes."]}}